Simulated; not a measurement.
{"formula": "Ge8Te7Se", "space_group": "R3m", "property": "lattice thermal conductivity", "of": {"temperature_K": 600}, "method": {"name": "the phonons' Boltzmann equation with three-phonon, four-phonon and isotope scattering, and wave-like tunnelling between branches, on forces from r²SCAN+rVV10", "program": "The DFT code, phono3py 4.13 and FourPhonon 1.3, with our own scripts for the force constants", "known_error": "In our tests near 300 K, some in PBEsol, crystals that were too anharmonic for this method or had imaginary modes came out at 0.3 to 4 times the measured value."}, "notes": ["The conductivity is the ordered model's. Scattering by disorder is left out, so the disordered alloy's may be several times lower, above all where it mixes unlike masses.", "Wavevectors q are in the reciprocal axes of the conventional cell.", "The values leave out spin–orbit coupling."], "caution": "Some of these results are doubtful; see the notes after them.", "structure": {"cell": {"a": 8.284, "c": 21.624}, "sites": [["Ge", "3a", 0, 0, 0], ["Ge", "3a", 0, 0, 0.4993], ["Ge", "9b", 0.1585, 0.8415, 0.8318], ["Ge", "9b", 0.1654, 0.8346, 0.334], ["Te", "3a", 0, 0, 0.2663], ["Te", "9b", 0.1665, 0.8335, 0.0991], ["Te", "9b", 0.1666, 0.8334, 0.5991], ["Se", "3a", 0, 0, 0.7716]], "relaxed_in": "r²SCAN+rVV10", "starting_structure": "an ordered model of a disordered alloy, made by putting other elements into a structure from the Materials Project or the Crystallography Open Database and relaxing it with the learned potential PET-OMat"}, "values": {"conductivity_W_per_m_K": null}, "ground_state": {"method": "r²SCAN+rVV10", "program": "dft", "energy_above_hull_meV_per_atom": 37, "magnetic_order": "none"}, "notes_on_the_results": {"notes": ["The conductivity isn't settled, since in displacements as large as thermal motion's at 600 K the cubic forces are 31.0% of the harmonic ones, and we trust force constants of the lattice at rest only up to 30%. Its phonons' widths are on average 4.3% of their frequencies. The fitted force constants give no imaginary phonon.", "The solution itself came to 1.29 W/(m K), as a mean over directions. That and the figures below may be far off, and count as no values. In our tests, crystals that were too anharmonic mostly came out at 0.4 to 0.9 times their measured conductivities, but CuI at 4 times. The force constants were fitted to the forces in 86 randomly displaced supercells, with Born charges found by perturbation theory with r²SCAN.", "By direction, the solution came to 1.48 W/(m K) in the plane of a and b, and 0.91 along c.", "The heat capacity is 1.54 MJ/(m³ K). In displacements as large as classical thermal motion's, the cubic forces are 31% of the harmonic ones. The strongest bonds set that figure, which says little of a loosely held atom. Over all the modes, most of which carry little heat, the phonons' widths are on average 4.3% of their frequencies, and would be 2.7% without four-phonon scattering. Four-phonon collisions make 18% of the scattering of those that carry the heat.", "Half of the heat is carried by phonons below 43 cm⁻¹, and nine tenths below 92, in a spectrum that reaches 190. Half is carried by free paths of over 8.5 nm, in modes that hold 2.0% of the heat capacity. Half is carried by phonons that are faster than 1.7 km/s, and half by those that live longer than 4.3 ps. These medians follow whichever modes still carry the heat, so more scattering can raise them.", "By frequency, in steps of 20 cm⁻¹ from zero, the shares of the heat are 12, 34, 28, 11, 7, 2 and 3%, with 5% above 140. By branch, counted from the lowest at each wavevector, the first 6 carry 22, 18, 23, 4, 3 and 2%, and the other 42 together 27%.", "These are the 8 modes with the largest shares of the heat on this mesh of 441 wavevectors, each with its number of equivalent wavevectors, its frequency, speed and lifetime, and their joint share: branch 3 at q = (1/7, 0, 0), ×6, 27 cm⁻¹, 4.2 km/s, 12 ps, 5.5%; branch 3 at q = (1/7, 0, 1/3), ×6, 28 cm⁻¹, 3.2 km/s, 13 ps, 3.0%; branch 2 at q = (1/7, 0, 0), ×6, 15 cm⁻¹, 2.5 km/s, 14 ps, 2.3%; branch 1 at q = (1/7, 0, 0), ×6, 15 cm⁻¹, 2.5 km/s, 13 ps, 2.2%; branch 3 at q = (0, 1/7, 1/3), ×6, 36 cm⁻¹, 4.0 km/s, 5.3 ps, 1.8%; branch 3 at q = (1/7, 1/7, 1/3), ×12, 48 cm⁻¹, 3.4 km/s, 4.3 ps, 1.7%; branch 2 at q = (1/7, 1/7, 1/3), ×12, 30 cm⁻¹, 2.9 km/s, 5.6 ps, 1.7%; branch 1 at q = (1/7, 0, 1/3), ×6, 18 cm⁻¹, 2.8 km/s, 9.6 ps, 1.6%. The modes nearest Γ also stand for the longer waves that the mesh misses, so their shares, and those of the lowest frequencies, depend on the mesh. The four-phonon rates are sampled at random, so the lifetime and share of a mode that is scattered mostly that way can be far off.", "It would be 19% higher without four-phonon scattering, the same with one isotope of each element, and the same by relaxation times, which treat every collision as resisting the flow. Tunnelling between modes gives 27% of it, or 0.35 W/(m K), which is left out of the shares of the heat above. Tunnelling isn't calculated again for any figure in grains, with one isotope or without four-phonon scattering. Our own correction for the longest sound waves, which phono3py's mesh samples poorly, gives 7% of the conductivity. In grains of 100 nm, whose walls scatter every phonon, it is 1.17 W/(m K), or 91% as much.", "At 600 K its phonons are strongly damped. Heat then also shifts their frequencies, which is left out, and can change the value by a third or more. This cell is nearly made up of copies of a smaller one, whose branches it folds together, so tunnelling's share isn't settled. In our test, on structures that a learned potential relaxed and with its forces, practically pure MgO, Si and AlN in cells of 16 to 64 atoms got 11 to 25% less conductivity than in their own cells, and up to 22% of it counted as tunnelling, against under 1%.", "A separate calculation of its harmonic spectrum, by frozen waves, found no imaginary mode at its own wavevectors.", "The remaining notes are on the crystal's structure and ground state.", "In r²SCAN+rVV10, a gap as narrow as this crystal's is often half the real one, or less."]}, "run_times": {"this_property": ["Drawing of randomly displaced supercells: 2 s on 4 vCPUs (Intel Xeon).", "r²SCAN+rVV10 single point, 90 runs: from 16 s (48 atoms, 12 k-points) to 1.8 min (80 atoms, 20 k-points) on 16 vCPUs (AMD EPYC), summing to 70 min.", "r²SCAN DFPT permittivity and Born charges with their ground state (16 atoms, 98 k-points, 9×9×9 k-mesh for the density and further k-points of its own for the field's response): 27 s on one H100 GPU.", "phono3py and FourPhonon, phonon Boltzmann transport with three-phonon scattering and randomly sampled four-phonon processes, after a fit of force constants to given forces (16 atoms, 441 three-phonon q-points): 3.4 min on 16 vCPUs (Intel Xeon).", "Together these used 20 vCPU-hours and 27 s of an H100."]}}